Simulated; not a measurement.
{"material": "amorphous Ta₅₀Ti₃₅Bi₁₅ oxide", "nominal_atomic_percent": {"Bi": 4.72, "O": 68.5, "Ta": 15.75, "Ti": 11.02}, "how_its_cells_were_made": "The learned potential PET-MAD-S 1.6 cooled 6 melts of about 99 atoms (starting temperature 3800 to 4300 K) at 83 to 96 K/ps, with its pressure corrected to DFT's, to 45% of their starting temperature, and then to 300 K in a few ps. VASP, in r²SCAN+rVV10 without spin, then relaxed each glass's atoms and volume at 0 K. Springs kept the hot anions from pairing. So fast a quench leaves more disorder than a real glass has, and the composition may really crystallise or unmix.", "cell": "Number 1 of 6. One cell's values scatter about the glass's.", "atoms_in_the_cell": {"Bi": 5, "O": 67, "Ta": 15, "Ti": 11}, "structure": {"method": "A learned potential's quench, last relaxed in r²SCAN+rVV10 by our DFT code.", "cubic_cell_side_angstrom": 10.797, "positions_angstrom": {"Bi": [[3.75, 9.23, 7.86], [7.79, 9.01, 3.05], [6.95, 10.4, 8.65], [7.77, 1.12, 0.96], [1.26, 1.54, 7.75]], "O": [[9.09, 4.91, 7.9], [6.65, 4.49, 7.44], [10.55, 9.0, 4.97], [1.51, 3.28, 8.9], [0.59, 6.08, 9.5], [6.92, 1.05, 3.63], [2.3, 3.04, 5.88], [5.8, 8.46, 4.07], [7.29, 7.65, 1.37], [1.05, 5.24, 6.89], [3.82, 8.37, 10.18], [7.47, 2.45, 8.51], [5.65, 9.69, 1.66], [0.74, 6.93, 3.22], [0.11, 9.46, 7.75], [3.8, 5.27, 6.59], [9.99, 5.15, 4.89], [9.51, 0.46, 6.5], [8.6, 9.04, 8.26], [6.75, 1.17, 6.37], [6.58, 8.67, 9.92], [4.21, 7.66, 2.08], [6.48, 3.71, 3.24], [6.03, 0.73, 10.27], [9.16, 7.24, 6.38], [0.36, 2.6, 3.88], [9.4, 0.42, 3.68], [2.88, 8.47, 3.86], [3.31, 5.12, 1.77], [0.71, 4.2, 1.34], [3.17, 5.79, 9.78], [3.33, 3.19, 0.29], [1.94, 7.13, 1.1], [8.91, 4.64, 2.57], [8.62, 5.42, 0.08], [5.54, 3.8, 9.97], [6.96, 5.76, 5.16], [3.56, 3.02, 3.31], [1.36, 10.78, 3.94], [6.43, 7.5, 6.86], [8.82, 7.33, 3.67], [0.39, 0.63, 9.66], [5.28, 1.93, 1.46], [9.54, 8.16, 10.51], [7.78, 3.12, 0.32], [1.4, 7.41, 5.62], [1.2, 9.13, 10.22], [1.96, 4.9, 4.14], [4.25, 5.94, 4.16], [8.64, 0.08, 9.95], [2.94, 10.08, 1.54], [5.14, 3.0, 5.36], [3.97, 7.81, 6.25], [8.41, 2.95, 5.01], [7.88, 9.73, 5.36], [10.65, 2.98, 6.85], [9.73, 2.09, 1.59], [4.73, 2.03, 8.21], [3.12, 0.8, 9.99], [4.4, 0.39, 3.82], [1.68, 1.65, 1.56], [7.34, 6.23, 8.99], [2.29, 7.76, 8.2], [2.46, 10.14, 6.45], [5.58, 6.22, 0.25], [0.08, 10.49, 1.41], [9.78, 3.55, 9.79]], "Ta": [[2.59, 6.62, 2.85], [10.18, 9.67, 9.47], [4.64, 2.01, 10.16], [8.25, 1.04, 5.17], [1.65, 0.08, 0.36], [5.35, 2.1, 3.3], [9.66, 3.89, 1.02], [3.62, 4.12, 5.09], [9.35, 9.21, 6.47], [5.45, 7.06, 5.25], [4.16, 9.62, 2.86], [0.51, 3.81, 5.24], [0.17, 4.54, 8.52], [7.78, 4.17, 9.31], [5.32, 8.08, 0.47]], "Ti": [[6.11, 2.69, 7.18], [2.31, 3.41, 1.84], [7.67, 6.16, 7.11], [10.32, 6.99, 4.56], [2.37, 6.55, 6.82], [4.27, 4.97, 0.05], [1.97, 7.24, 10.14], [7.9, 4.44, 4.05], [8.04, 7.16, 10.57], [1.64, 9.36, 5.02], [0.14, 0.9, 2.87]]}}, "density": {"method": "The volume that VASP's r²SCAN+rVV10 gave after the learned potential's quench.", "known_error": "It was 4% from the measured density (root mean square) in 45 oxide glasses and dense films.", "g_per_cm3": 7.07}, "thermal_conductivity": {"method": "Calculated by the harmonic theory of Allen and Feldman, in r²SCAN+rVV10 without spin, by our plane-wave PAW DFT code. That relaxed the cell's atoms again at its volume, to 0.003 eV/Å, and found its force constants by perturbation theory, at 500 eV and Γ. They were interpolated to 4×4×4 wavevectors, with the long-ranged forces of the Born charges. A mode's diffusivity sums its couplings to the others by the heat flux, and we gave that sum's delta function a Gaussian's standard deviation of 1.2 meV, which is four spacings of the lower half of the modes. The modes have Bose–Einstein statistics, and the structure is frozen at every temperature. Anharmonicity, the long free paths of sound waves, any electrons' heat and a film's interfaces are left out.", "known_error": "It usually reads low, and it failed its check on films. For about 55 bulk oxide glasses at room temperature, it gave a median 0.8 of the measured value, and 0.65 to 1.1 for eight in ten. About a quarter of those were measured as diffusivities, which we multiplied by our own heat capacities. For 19 oxide and nitride films the median was 0.8 too, but that range was 0.5 to 1.6, and it predicted the changes between one laboratory's films no better than assuming none. In–Zn and In–Ga–Zn oxides read 0.45 to 0.75, and no oxide of Hf or Zr could be checked. Other temperatures are nearly unchecked, and the cold values can be much lower still, as Si₃N₄'s was at 100 K.", "at_300_k_w_per_m_k": 0.734, "along_x_y_and_z_at_300_k_w_per_m_k": [0.748, 0.717, 0.736], "by_temperature_w_per_m_k": {"100 K": 0.336, "150 K": 0.481, "200 K": 0.592, "250 K": 0.674, "300 K": 0.734, "400 K": 0.811, "500 K": 0.855, "600 K": 0.881}}, "dielectric_response": {"method": "Perturbation theory in r²SCAN+rVV10 by our DFT code, on a shifted 2×2×2 mesh, with the ions' part from the harmonic modes at Γ. One soft mode can dominate that part in a cell.", "known_error": "These weren't themselves checked against measurements. In 356 oxide cells both constants were a median 2% above those of a method in VASP, whose static constant erred by about 25% against measured oxides. That one was 1.6 to 1.8 times too high for five of nine films with much La or Zr, and only 0.4 to 0.6 of the four highest measured constants, those of Nb₂O₅, SrTa₂O₆, LaLuO₃ and a bismuth borate.", "electronic_dielectric_constant": 5.11, "static_dielectric_constant": 30.2, "mean_born_charges_e": {"Bi": 4.49, "O": -2.65, "Ta": 6.42, "Ti": 5.36}}, "run_times": ["r²SCAN+rVV10 relaxation, perturbation theory with a field and Allen–Feldman sums in our DFT code (98 atoms): 565 s on 16 vCPUs (AMD EPYC)."]}